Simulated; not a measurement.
{"formula": "AgCuTiS3", "space_group": "P2_1/m", "property": "band gap", "method": {"name": "HSE06, without phonons or spin–orbit coupling, but for the values that name the coupling", "program": "dft", "known_error": "In our tests on nine compounds of Cu with an early transition metal, HSE06 was usually too wide, by 0.3 eV on average, and in two such oxides of Ag it was within 0.25."}, "notes": ["Coordinates of k are in the reciprocal axes of the conventional cell."], "structure": {"cell": {"a": 7.037, "b": 3.552, "c": 9.198, "beta": 107.45}, "sites": [["Ag", "2e", 0.1257, 0.25, 0.129], ["Cu", "2e", 0.8728, 0.25, 0.4253], ["Ti", "2e", 0.352, 0.25, 0.8056], ["S", "2e", 0.0031, 0.25, 0.6892], ["S", "2e", 0.5411, 0.25, 0.326], ["S", "2e", 0.6933, 0.25, 1.0071]], "relaxed_in": "r²SCAN", "starting_structure": "a calculated one from the Alexandria database"}, "values": {"band_gap_eV": 0.99, "gap_type": "direct", "valence_top_at": "zone-boundary point k = (0.5, 0, −0.5)", "conduction_bottom_at": "zone-boundary point k = (0.5, 0, −0.5)", "least_direct_gap_eV": 0.99, "band_gap_with_spin_orbit_eV": 0.99}, "ground_state": {"method": "r²SCAN", "program": "dft", "energy_above_hull_meV_per_atom": 40, "band_gap_eV": 0.35, "magnetic_order": "none"}, "notes_on_the_results": {"notes": ["Spin–orbit coupling doesn't change the gap in r²SCAN on this structure, and so is taken not to change HSE06's."]}, "run_times": {"this_property": ["HSE06 single point with band energies (12 atoms, 70 k-points, bands at 10 k-points): 26 s on 16 vCPUs (AMD EPYC).", "HSE06 single point (12 atoms, 70 k-points): 21 s on 16 vCPUs (AMD EPYC).", "r²SCAN+SOC single point with band energies (12 atoms, 70 k-points, with a search for the band edges over many further k-points): 19 s on 16 vCPUs (AMD EPYC).", "Together these used 18 vCPU-minutes.", "Of these, the runs added for a study of the band edges with spin–orbit coupling (methods run: r²SCAN+SOC) used 5.1 vCPU-minutes.", "A calculation may also rest on runs that weren't added for it."]}}